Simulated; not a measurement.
{"formula": "SrCaAu4Zn2", "space_group": "R-3m", "property": "plasma frequency and Fermi velocity", "method": {"name": "r²SCAN", "program": "The DFT code and BoltzTraP2 26.3.1", "known_error": "In our tests on 28 metals, its plasma frequencies missed the measured ones by 13% in the median and were mostly too high, most of all in the magnets Fe and FeSn, at 1.7 and 2.6 times the measured."}, "notes": ["BoltzTraP2 interpolated the bands from 306 irreducible k-points. The sums over the Fermi surface are at 300 K, without spin–orbit coupling. The plasma frequency is Drude's, unscreened. All electrons are taken to have one mean free path λ, which isn't calculated. Correlations that make electrons heavier are left out."], "values": {"plasma_frequency_eV": 5.97, "rms_fermi_velocity_1e5_m_per_s": 9.1, "resistivity_times_mean_free_path_1e-16_ohm_m2": 13.7, "lowest_plasma_frequency_eV": 3.41, "highest_plasma_frequency_eV": 6.9, "resistivity_times_mean_free_path_along_best_axis_1e-16_ohm_m2": 10.6, "resistivity_times_mean_free_path_along_worst_axis_1e-16_ohm_m2": 33.1}, "structure": {"cell": {"a": 4.503, "c": 30.522}, "sites": [["Sr", "3a", 0, 0, 0], ["Ca", "3b", 0, 0, 0.5], ["Au", "6c", 0, 0, 0.1076], ["Au", "6c", 0, 0, 0.3991], ["Zn", "6c", 0, 0, 0.246]], "relaxed_in": "r²SCAN", "starting_structure": "a calculated one from the Alexandria database"}, "ground_state": {"method": "r²SCAN", "program": "dft", "energy_above_hull_meV_per_atom": 46, "magnetic_order": "none"}, "notes_on_the_results": {"notes": ["The plasma frequency is 6.90 eV in the ab plane and 3.41 along c, with a root mean square of 5.97. On their own k-mesh, these sums have 0.37 states per eV and atom at the Fermi level.", "The resistivity times λ is 10.6 × 10⁻¹⁶ Ω m² in the ab plane and 33.1 along c, with a harmonic mean of 13.7."]}, "run_times": {"this_property": ["r²SCAN single point with band energies (8 atoms, 338 k-points, bands at 50 k-points): 16 s on 4 vCPUs (AMD EPYC).", "r²SCAN single point with band energies, 4 runs (8 atoms, 338 k-points): from 13 s (bands at 144 k-points) to 23 s (bands at 320 k-points) on 16 vCPUs, summing to 76 s.", "BoltzTraP2, band interpolation and Boltzmann transport, 3 runs (8 atoms, 5 bands): from 9 s (50 irreducible k-points) to 9 s (306 irreducible k-points) on 4 vCPUs (AMD EPYC), summing to 27 s.", "Together these used 23 vCPU-minutes."]}}